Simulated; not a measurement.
{"formula": "TiWC", "space_group": "P2_1/c", "property": "optical response and colour of a metal", "method": {"name": "r²SCAN", "program": "dft", "known_error": "In our tests on 21 metals, its reflectance near 633 nm missed the measured one by 4 percentage points in the median, but by 19 to 28 in copper, TiN and AuAl₂, and in an earlier test by 38 in VN."}, "notes": ["The spectrum is that of independent particles, without local fields or spin–orbit coupling. The free electrons' damping isn't calculated, but taken as 0.1 eV. The transitions between bands are smeared by 0.1 eV, and their lifetimes, which would smooth peaks and dips, are left out.", "A reflectance is a flat surface's at normal incidence, and the colour is that of its mirror reflection in daylight. They and ε are means over polarisations. The film is free-standing and has that mean ε, and the sunlight is AM1.5G. The sphere is far smaller than the wavelength, and a value for a range is a mean over photon energy.", "The lowest plasmon is taken as the first energy at which ε₁ rises through zero with an ε₂ under 2, or under 5 if that zero is sharp. The strongest peak of energy loss can lie far higher. Over 8 eV ε₁ often grazes zero, so the plasmon can be many eV wide, and another zero could have counted. Its energy hasn't been tested against measurement."], "values": {"unscreened_plasma_energy_of_free_electrons_eV": 3.04, "least_unscreened_plasma_energy_over_polarisations_eV": 2.9, "polarisation_of_plasmon_and_onset": "none, as they are those of the mean ε", "lowest_plasmon_eV": 22.78, "interband_onset_eV": null, "reflectance_percent": {"450 nm": 51, "550 nm": 50, "633 nm": 51, "650 nm": 51}, "permittivity_at_633_nm": {"ε1": 6.1, "ε2": 21}, "interband_ε2": {"0.5 eV": 61, "0.75 eV": 48, "1 eV": 39, "1.25 eV": 31, "1.5 eV": 26, "2 eV": 21, "3 eV": 19, "5 eV": 14}, "colour_CIELAB": {"L*": 76, "a*": 1, "b*": -1, "C*": 1}, "sunlight_absorbed_by_an_opaque_piece_percent": 45, "daylight_through_a_10_nm_film_percent": 21, "width_of_hyperbolic_range_eV": 0.0, "absorption_of_a_small_sphere_in_water_um2_per_um3": {"400 to 700 nm": 11, "700 to 1350 nm": 4.7}, "mean_interband_ε2_from_800_to_2500_nm": 40}, "structure": {"cell": {"a": 4.754, "b": 6.023, "c": 5.237, "beta": 90.5}, "sites": [["Ti", "4e", 0.2421, 0.1258, 0.0831], ["W", "4e", 0.2512, 0.6231, 0.0821], ["C", "4e", 0.4992, 0.1259, 0.7497]], "relaxed_in": "r²SCAN", "starting_structure": "a calculated one from the Alexandria database"}, "ground_state": {"method": "r²SCAN", "program": "dft", "energy_above_hull_meV_per_atom": 140, "magnetic_order": "none"}, "notes_on_the_results": {"notes": ["The free electrons' plasma energy is 3.04 eV (3.2 at 4° from a, 3.0 along b and 2.9 nearly perpendicular to the ab plane). The mean ε₁ first rises through zero at 0.42 eV, but with an ε₂ of 77 that is too damped to count as a plasmon. The lowest zero that is sharp, or has little loss, is the plasmon at 22.78 eV.", "The mean ε₂ of the transitions between bands is already over 1 at 0.3 eV, the lowest energy that is looked at, so no onset is given. A clear window, in which it stays under 1 just above the plasmon, is looked for only where the plasmon lies under 5 eV.", "At 633 nm, depending on the polarisation, the reflectance runs from 49 to 54%, a contrast of 5 points.", "The absorption of a small sphere of it in water has no strong, clear peak between 0.5 and 5 eV, but rises to 37 μm² per μm³ by 5 eV. The sphere's plasmon needs ε₁ near −3.5 and a small ε₂.", "From 4.13 eV to 5.06 eV, ε₁ is negative for one polarisation and positive for another, and that is the widest of several such stretches. But to count as hyperbolic it has to be larger in size than ε₂ in both, and no such range is 0.05 eV wide. Within that stretch it comes nearest at 4.48 eV, where ε is −1.9 + 14i nearly perpendicular to the ab plane and 3.6 + 15i at 9° from a."]}, "run_times": {"this_property": ["r²SCAN single point with independent-particle optics (12 atoms, 420 k-points, 210-point k-mesh for the optics, 150 bands, k·p interpolation between the k-points): 69 s on 16 vCPUs (Intel Xeon)."]}}